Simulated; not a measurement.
{"formula": "MnZn6Ga", "space_group": "Amm2", "property": "relaxed structure and formation energy", "method": {"name": "r²SCAN", "program": "dft", "known_error": "On magnetic metals in our tests, it missed measured formation enthalpies by 0.08 eV per atom and volumes by 2% on average. Its competing phases and elements may have used any of our builds. Put on one zero, their energies agreed within 0.13 meV per atom in nine of ten, but about one magnetic run in fifty ended in another state."}, "notes": ["A learned potential took the relaxation's first steps, and DFT finished it. No distortion of lower symmetry was looked for, except any that an order of spins or orbitals brings, so the crystal may be unstable against one.", "The hull is built from a list of measured and predicted phases of these elements, in the same method. Most of those were relaxed by a learned potential and then loosely by DFT, which in a few left the potential's cell as it was.", "In our tests the cohesive energies of 22 transition metals missed by 0.4 eV per atom on average, and a compound carries its elements' errors in proportion.", "The states at the Fermi level are averaged over about 0.1 eV.", "A label such as Zn1 counts that element's sites, in the structure's order.", "The formation energy is relative to antiferromagnetic δ-Mn (lower in r²SCAN than its usual form), hcp Zn and α-Ga.", "Our list of phases has no other structure of this formula, so none was compared.", "r²SCAN can give a metal moments that are too large, or that the real one lacks, and can choose the wrong order."], "caution": "Some of these results are doubtful; see the notes after them.", "values": {"formation_energy_eV_per_atom": -0.007, "energy_above_hull_meV_per_atom": 57, "cohesive_energy_eV_per_atom": 1.87, "band_gap_eV": 0.0, "states_at_fermi_level_per_eV_per_atom": 0.31, "unenhanced_sommerfeld_coefficient_mJ_per_K2_per_mol_of_atoms": 0.72, "density_g_per_cm3": 7.42, "volume_Å3_per_atom": 14.47, "magnetic_order": "antiferromagnetic", "kind_of_order_is_decided_in_this_method": true, "net_moment_μB_per_formula_unit": 0.0, "dimensions_of_bonding": 3, "is_polar": true, "nearest_neighbours_Å": {"Mn–Ga": 2.68, "Zn–Zn": 2.69}, "neighbours": {"Mn": "2 Ga at 2.68 Å and 10 Zn at 2.72 to 2.75 Å [cuboctahedron]", "Zn1": "10 Zn at 2.69 to 2.79 Å and 2 Ga at 2.83 Å [cuboctahedron]", "Zn2": "10 Zn (6 at 2.70, 2 at 2.74 and 2 at 2.78 Å) and 2 Mn at 2.72 Å [cuboctahedron]", "Zn3": "8 Zn at 2.69 to 2.79 Å, 2 Mn at 2.73 and 2.75 Å and 2 Ga at 2.75 Å [cuboctahedron]", "Zn4": "8 Zn at 2.70 to 2.78 Å, 2 Ga at 2.72 and 2.76 Å and 2 Mn at 2.74 Å [cuboctahedron]", "Ga": "2 Mn at 2.68 Å and 10 Zn at 2.72 to 2.83 Å [cuboctahedron]"}, "shortest_distances_of_other_pairs_Å": {"Mn–Mn": 3.86, "Ga–Ga": 3.86}, "lowest_mixture_of_other_formulas": [{"formula": "MnZn2Ga", "space_group": "P4/mmm", "share_of_atoms": 0.5, "formation_energy_eV_per_atom": -0.127, "structure_is_from": "Alexandria"}, {"formula": "Zn", "share_of_atoms": 0.5}], "energy_above_that_mixture_meV_per_atom": 57}, "structure": {"cell": {"a": 3.856, "b": 7.7, "c": 7.798}, "sites": [["Mn", "2a", 0, 0, 0], ["Zn", "2a", 0, 0, 0.4952], ["Zn", "2b", 0.5, 0, 0.2456], ["Zn", "4d", 0, 0.2462, 0.2512], ["Zn", "4e", 0.5, 0.248, 0.5048], ["Ga", "2b", 0.5, 0, 0.7611]], "relaxed_in": "r²SCAN", "before_relaxation": {"source": "a calculated one from the Alexandria database", "space_group": "Amm2", "cell": {"a": 3.872, "b": 7.723, "c": 7.94}, "sites": [["Mn", "2a", 0, 0, 0], ["Zn", "2a", 0, 0, 0.4946], ["Zn", "2b", 0.5, 0, 0.2411], ["Zn", "4d", 0, 0.2472, 0.2515], ["Zn", "4e", 0.5, 0.2475, 0.5066], ["Ga", "2b", 0.5, 0, 0.77]]}}, "notes_on_the_results": {"notes": ["In its magnetic order, a distortion strains the crystal by up to 2.7% and shifts atoms by up to 0.02 Å, which is averaged out in the structure that is given."]}, "run_times": {"relaxation_and_ground_state": ["The learned potential PET-OMat, first guess at the structure, which DFT may not use (8 atoms): 8 s on 4 vCPUs (Intel Xeon).", "r²SCAN single point, 5 runs (8 atoms, spin-polarised): from 12 s (72 k-points) to 74 s (384 k-points, light settings) on 4 vCPUs, summing to 2.5 min.", "r²SCAN single point, 8 runs (spin-polarised): from 11 s (16 atoms, 150 k-points, light settings) to 35 s (16 atoms, 400 k-points) on 16 vCPUs (AMD EPYC), summing to 2.2 min.", "r²SCAN relaxation, 5 runs (spin-polarised): from 17 s (8 atoms, 320 k-points, 6 steps) to 58 s (16 atoms, 168 k-points, 9 steps) on 16 vCPUs, summing to 3.6 min.", "r²SCAN single point with band energies (16 atoms, 400 k-points, bands at 303 k-points, spin-polarised): 93 s on 16 vCPUs (AMD EPYC).", "Together these used 2.1 vCPU-hours."]}}